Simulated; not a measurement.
{"formula": "Ca4Al6O12(SO4)", "space_group": "I-4", "property": "band gap under pressure", "method": {"name": "r²SCAN, from cells of slightly less and more volume with the shape and atoms relaxed, at 0 K", "program": "dft", "known_error": "In our tests of r²SCAN on nine mostly stiff crystals without moments, the gap's dE/d ln V was on average 1.0 eV from the measured one and its dE/dP 7 meV per GPa, though a soft crystal's error per GPa can be many times that."}, "notes": ["The remaining notes are on the crystal's structure and ground state.", "The gap in r²SCAN is typically 20 to 30% too narrow, by our tests."], "values": {"gap_slope_with_pressure_meV_per_GPa": 65.1, "gap_slope_with_log_volume_eV": -4.95, "least_direct_gap_slope_with_log_volume_eV": -5.22, "hydrostatic_bulk_modulus_GPa": 76.0}, "structure": {"cell": {"a": 9.232, "c": 9.31}, "sites": [["Ca", "8g", 0.2032, 0.2689, 0.0317], ["Al", "2a", 0, 0, 0], ["Al", "2b", 0, 0, 0.5], ["Al", "8g", 0.0131, 0.2489, 0.7458], ["S", "2c", 0, 0.5, 0.25], ["O", "8g", 0.0156, 0.3697, 0.1585], ["O", "8g", 0.0283, 0.841, 0.9057], ["O", "8g", 0.0701, 0.1474, 0.5978], ["O", "8g", 0.1477, 0.663, 0.7008]], "relaxed_in": "r²SCAN", "starting_structure": "a calculated one from the Alexandria database"}, "ground_state": {"method": "r²SCAN", "program": "dft", "energy_above_hull_meV_per_atom": 18, "band_gap_eV": 5.13, "magnetic_order": "none"}, "notes_on_the_results": {"notes": ["With 2% less and more volume (steps of 0.02 in ln V), and the shape and atoms relaxed, the pressure changes by +1.52 and −1.52 GPa, which is a bulk modulus of 76.0 GPa. Each 1% of volume changes a by 0.35% and c by 0.30%.", "The r²SCAN gap changes by +96 meV when squeezed and by −102 meV when stretched, so dE/d ln V is −4.95 eV and dE/dP is 65.1 meV per GPa.", "The least direct gap changes by +107 meV when squeezed and by −102 meV when stretched, so its dE/d ln V is −5.22 eV and its dE/dP is 68.8 meV per GPa.", "The remaining notes are on the crystal's structure and ground state.", "Another structure of this formula, one from the Materials Project in space group Aem2, lies 8 meV per atom below the crystal."]}, "run_times": {"this_property": ["r²SCAN relaxation in a fixed cell, 5 runs (27 atoms, 96 k-points): from 18 s (3 steps) to 31 s (5 steps) on 16 vCPUs (AMD EPYC), summing to 2.1 min.", "r²SCAN single point with band energies, 3 runs (27 atoms, 3×3×3 k-mesh, bands at 14 k-points): 22 to 24 s each on 4 vCPUs (AMD EPYC), summing to 70 s.", "Together these used 38 vCPU-minutes."]}}